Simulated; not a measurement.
{"film": "organosilicate glass (SiCOH) with CH₂ as a quarter of its bridges", "guest": "Co", "charge": "0", "method": "Plane-wave PAW DFT in our DFT code, at Γ, in fixed periodic cells with one added atom of the guest. Many starts were proposed by a learned potential, and r²SCAN found every structure here, with a cutoff of 330 eV, coarse grids and a held total spin. Energies are single points at those structures, with a free spin and the program's search for lower electronic states, in r²SCAN, r²SCAN+rVV10 and PBEsol at 570 eV, and in HSE06 and DD-PBE0 at 510 eV. (The cutoffs are smooth, and the program's warnings quote their upper ends, 10% higher.) Another method may prefer another site, spin or path than r²SCAN's. DD-PBE0 is PBE0 with 1/ε∞ of exact exchange, here 0.44. A full shell with a wide gap was tested for a magnetic state only in r²SCAN. There is no spin–orbit coupling, and no thermal or zero-point term. A cell's highest filled and lowest empty Kohn–Sham levels are given where they lie at the guest, shifted for its images, which can put them outside the gap.", "cells": "The film is modelled by 5 periodic cells, with no surface, which were chosen from 12 for a low energy and a wide gap. Each was built from chosen groups, with no dangling bond, by Wooten, Winer and Weaire's bond switching on our own rough springs, at a chosen 1.75 g/cm³, so its chemistry is assumed, and a deposited film has more defects. The learned potential PET-MAD-S 1.6 then relaxed each, with or without a brief anneal, and kept whichever of 50 or more local disturbances lowered it, and r²SCAN+rVV10 relaxed it to zero stress. This record uses 3 of them.", "check_against_measurements": "This film and charge haven't been checked. In the method's main check, which it missed, singly charged ions' barriers in SiO₂ and As₂Se₃ were about a quarter too low. Six looser comparisons were from 56% too low to 31% too high, and four disputed or doubtful measurements were missed by factors of 2 to 9.", "known_errors": "Cells' barriers scatter by a median 21% of their mean. A missed chain leaves a barrier too high, and a missed site too low. Searched twice as hard from another seed, 11 barriers under 2.8 eV moved by a mean of 7% (37% at worst). Higher ones are usually too high: 11 moved by a mean of 12% (39% at worst), mostly downwards. The RPA, at r²SCAN's structures, differed from 113 full shells' barriers by a mean of 4%, and VASP's r²SCAN from 14 barriers by 1%. In cells four times as large, 9 barriers at charge +1 moved by a mean of 1.4%, and 3 other saddles weren't found again. Real films have rarer and deeper traps, and other defects, than a few small cells do.", "film_alone": {"atoms_in_a_cell": {"Si": 32, "C": 16, "O": 48, "H": 32}, "density_g_per_cm3": 1.85, "r²SCAN_permittivity_at_Γ_as_a_median_of_three_cells": {"static": 3.51, "optical": 2.25}, "gap_at_Γ_eV": {"r²SCAN": 5.6, "r²SCAN+rVV10": 5.43, "PBEsol": 5.04, "HSE06": 6.34, "DD-PBE0": 8.67}}, "definitions": "A cell's barrier is the highest top on the lowest chain of hops found that takes the guest from its lowest site to a site at least 10 Å away, and counts from the lowest site. The search, in r²SCAN, pulled the guest from the low sites in many directions, ran elastic bands between some of them, converged the saddles that mattered, and relaxed to both sides of each. The other methods were run only at the first site and r²SCAN's one or two highest tops, so they can miss their own highest. It's that atom's own barrier, with no field and no other defect. The charge is the whole cell's, and the barrier has no correction for its images. The film's strain energy is that of its atoms as they stand, with the guest taken away, over the untouched film. Its lasting change compares the last site with the first, each emptied and relaxed. Two of the film's atoms count as bonded up to 0.33 Å over their covalent radii's sum, unless both are Si, Ge, B or P and they share two or more N, O or C neighbours. A bond is listed as broken or made only if their distance also changes by over 0.5 Å, and a metal's contacts with metals, Si or Ge aren't listed.", "this_charge's_mean_energy_over_the_stablest_at_mid-gap_eV": {"r²SCAN": 0.06, "HSE06": 0.29}, "mean_barrier_eV": {"r²SCAN+rVV10": 1.94, "PBEsol": 1.59, "HSE06": 2.17, "DD-PBE0": 2.47}, "methods_spread_percent_of_r²SCAN's": 45, "methods_agree_on_the_cells'_order": false, "rates": {"about": "log₁₀ of the rate a second of such a move, from each method's mean barrier, with an assumed prefactor of 10¹³ a second, no field, and the film and the charge unchanged. An error of 0.2 eV is 1.5 powers of ten at 400 °C.", "100 °C": {"r²SCAN": -13.3, "r²SCAN+rVV10": -13.2, "PBEsol": -8.5, "HSE06": -16.3, "DD-PBE0": -20.4, "r²SCAN's_slowest_and_fastest_cells": [-16.1, -9.5]}, "400 °C": {"r²SCAN": -1.6, "r²SCAN+rVV10": -1.5, "PBEsol": 1.1, "HSE06": -3.2, "DD-PBE0": -5.5, "r²SCAN's_slowest_and_fastest_cells": [-3.1, 0.5]}}, "by_cell": {"cell 1": {"search": "12 paths that a learned potential proposed, 134 pulls (2 of them drawing together atoms of the film that had lost a bond) and 25 bands met 101 sites and 9 converged saddles, in 8,925 force calls, of which the last 3,925 gained little or nothing.", "barrier_eV": {"r²SCAN+rVV10": 2.02, "PBEsol": 1.59, "HSE06": 2.33, "DD-PBE0": 2.8}, "r²SCAN": {"lowest_site": {"film's_bonds_changed": {"broken": {"C–H": 1}}, "neighbours_Å": "H 1.57, C 2.05, O 2.12, O 2.31", "guest's_Bader_charge_e": 0.98, "cell's_moment_μB": 3.0, "guest's_Hirshfeld_moment_μB": 2.61, "highest_filled_level": {"over_the_film's_valence_edge_eV": 1.95, "share_on_the_guest": 0.31}, "lowest_empty_level": {"over_the_film's_valence_edge_eV": 4.18, "share_on_the_guest": 0.74}, "film's_strain_energy_eV": 5.09}, "highest_top": {"distance_from_the_lowest_site_Å": 0.4, "film's_bonds_changed_since_then": "none", "neighbours_Å": "H 1.50, O 2.10, O 2.31", "guest's_Bader_charge_e": 0.47, "cell's_moment_μB": 3.0, "guest's_Hirshfeld_moment_μB": 2.35, "highest_filled_level": {"over_the_film's_valence_edge_eV": 3.72, "share_on_the_guest": 0.32}, "lowest_empty_level": {"over_the_film's_valence_edge_eV": 4.97, "share_on_the_guest": 0.42}, "film's_strain_energy_eV": 2.22, "atoms_within_3.6_Å_of_the_guest_xyz": "H -0.19 1.11 -1.00; O 0.97 -1.35 1.29; O -0.61 1.76 1.38; C 1.29 1.54 -1.30; H 1.98 0.69 -1.31; H 1.51 -1.84 -1.61; H -2.81 -0.80 -0.91; Si 0.38 -1.30 2.84; Si 0.38 1.65 2.70; Si 2.05 -2.48 0.66; O 1.92 1.45 2.25; O -0.03 0.19 3.30; Si -2.23 1.99 1.51; C 1.65 -2.81 -1.12; O -2.88 1.90 0.02; Si 0.60 1.72 -2.97; O 0.02 0.30 -3.52"}, "hops": [{"neighbours_at_the_top_Å": "H 1.50, O 2.10, O 2.31", "next_site_eV": 1.22, "neighbours_there_Å": "O 2.11", "guest_moves_Å": 6.4, "film's_largest_move_Å": 2.4, "lesser_sites_passed": 4}, {"top_eV": 1.5, "neighbours_at_the_top_Å": "none (the nearest is H at 3.35)", "next_site_eV": 1.3, "neighbours_there_Å": "O 2.15", "guest_moves_Å": 2.9, "film's_largest_move_Å": 0.1}, {"top_eV": 1.51, "top_is": "the highest point of a pull or a band, as no saddle converged", "neighbours_at_the_top_Å": "O 2.31", "next_site_eV": 1.45, "neighbours_there_Å": "H 2.09, O 2.35", "guest_moves_Å": 2.4, "film's_largest_move_Å": 0.1}], "film's_bonds_changed_at_the_end": {"made": {"C–H": 1}}, "lasting_change_in_the_film_eV": 0.0}}, "cell 2": {"search": "13 paths that a learned potential proposed, 161 pulls (4 of them drawing together atoms of the film that had lost a bond) and 41 bands met 113 sites and 25 converged saddles, in 12,269 force calls, of which the last 4,019 gained little or nothing.", "barrier_eV": {"r²SCAN": 1.67, "r²SCAN+rVV10": 1.66, "PBEsol": 1.1, "HSE06": 1.92, "DD-PBE0": 2.35}, "r²SCAN": {"lowest_site": {"film's_bonds_changed": {"broken": {"C–H": 1}}, "neighbours_Å": "H 1.56, C 2.02, O 2.21, O 2.24", "guest's_Bader_charge_e": 0.93, "cell's_moment_μB": 3.0, "guest's_Hirshfeld_moment_μB": 2.58, "highest_filled_level": {"over_the_film's_valence_edge_eV": 2.01, "share_on_the_guest": 0.32}, "lowest_empty_level": {"over_the_film's_valence_edge_eV": 4.07, "share_on_the_guest": 0.68}, "film's_strain_energy_eV": 4.94}, "highest_top": {"distance_from_the_lowest_site_Å": 0.8, "film's_bonds_changed_since_then": "none", "neighbours_Å": "H 1.51, H 1.92, O 2.11", "guest's_Bader_charge_e": 0.48, "cell's_moment_μB": 3.0, "guest's_Hirshfeld_moment_μB": 2.37, "highest_filled_level": {"over_the_film's_valence_edge_eV": 3.67, "share_on_the_guest": 0.3}, "lowest_empty_level": {"over_the_film's_valence_edge_eV": 4.86, "share_on_the_guest": 0.54}, "film's_strain_energy_eV": 1.99, "atoms_within_3.6_Å_of_the_guest_xyz": "H 1.01 0.36 -1.07; H -1.11 1.57 0.03; O -0.17 -0.88 1.91; C 1.97 1.16 -0.13; C -0.75 2.39 0.71; H 2.60 0.50 0.47; O 1.19 -2.48 0.42; Si 1.14 2.51 0.85; H -1.66 -1.06 -2.33; Si 0.97 -2.11 1.99; Si -1.68 -0.82 2.61; H -2.26 -2.19 -1.14; O -2.14 0.72 2.52; H -1.02 3.28 0.13; O -2.59 -1.79 1.64; H 2.31 -0.26 2.71"}, "hops": [{"top_eV": 1.67, "neighbours_at_the_top_Å": "H 1.51, H 1.92, O 2.11", "next_site_eV": 0.96, "neighbours_there_Å": "O 2.16, O 2.40", "guest_moves_Å": 3.4, "film's_largest_move_Å": 2.1, "lesser_sites_passed": 1}, {"top_eV": 1.34, "top_is": "the highest point of a pull or a band, as no saddle converged", "neighbours_at_the_top_Å": "O 2.37, O 2.49", "next_site_eV": 1.13, "neighbours_there_Å": "O 2.12", "guest_moves_Å": 9.2, "film's_largest_move_Å": 0.1, "lesser_sites_passed": 4}], "film's_bonds_changed_at_the_end": {"made": {"C–H": 1}}, "lasting_change_in_the_film_eV": 0.0}}, "cell 3": {"search": "167 pulls and 8 bands met 113 sites and 10 converged saddles, in 7,483 force calls, of which the last 3,807 gained little or nothing.", "barrier_eV": {"r²SCAN+rVV10": 2.15, "PBEsol": 2.07, "HSE06": 2.27, "DD-PBE0": 2.25}, "r²SCAN": {"lowest_site": {"film's_bonds_changed": {"broken": {"C–H": 1}}, "neighbours_Å": "H 1.57, C 2.07, O 2.15, O 2.31", "guest's_Bader_charge_e": 0.95, "cell's_moment_μB": 3.0, "guest's_Hirshfeld_moment_μB": 2.6, "highest_filled_level": {"over_the_film's_valence_edge_eV": 1.57, "share_on_the_guest": 0.26}, "lowest_empty_level": {"over_the_film's_valence_edge_eV": 3.8, "share_on_the_guest": 0.77}, "film's_strain_energy_eV": 4.79}, "highest_top": {"distance_from_the_lowest_site_Å": 4.6, "film's_bonds_changed_since_then": "none", "neighbours_Å": "H 1.53, O 2.14, O 2.19", "guest's_Bader_charge_e": 0.9, "cell's_moment_μB": 3.0, "guest's_Hirshfeld_moment_μB": 2.49, "lowest_empty_level": {"over_the_film's_valence_edge_eV": 2.75, "share_on_the_guest": 0.58}, "film's_strain_energy_eV": 5.05}, "hops": [{"top_eV": 0.84, "top_is": "the highest point of a pull or a band, as no saddle converged", "neighbours_at_the_top_Å": "H 1.54, C 2.12, O 2.18, O 2.29", "next_site_eV": 0.66, "guest_moves_Å": 2.0, "film's_largest_move_Å": 4.0, "lesser_sites_passed": 1}, {"neighbours_at_the_top_Å": "H 1.53, O 2.14, O 2.19", "next_site_eV": 0.39, "guest_moves_Å": 6.9, "film's_largest_move_Å": 5.4, "lesser_sites_passed": 5}, {"top_eV": 0.74, "neighbours_at_the_top_Å": "H 1.54, C 1.99, O 2.15", "next_site_eV": 0.52, "neighbours_there_Å": "H 1.55, C 2.02, O 2.27", "guest_moves_Å": 1.8, "film's_largest_move_Å": 4.1}, {"top_eV": 1.41, "neighbours_at_the_top_Å": "H 1.56, H 1.82, O 2.17, O 2.29", "next_site_eV": 0.0, "neighbours_there_Å": "H 1.57, C 2.07, O 2.15, O 2.31", "guest_moves_Å": 3.6, "film's_largest_move_Å": 4.3, "lesser_sites_passed": 2}], "film's_bonds_changed_at_the_end": "none", "lasting_change_in_the_film_eV": 0.0}}}, "doubts": ["Some of these results are doubtful; see the notes after them."], "notes_on_the_results": {"doubts": ["At the highest top in cell 1, the state in PBEsol has a moment of about 1 μB, but the structure was found with 3.", "At the highest top in cell 1, the program questions the state or energy in PBEsol (changed_orbitals).", "At the highest top in cell 2, the state in PBEsol has a moment of about 1 μB, but the structure was found with 3.", "At the highest top in cell 2, the program questions the state or energy in r²SCAN, r²SCAN+rVV10, PBEsol, HSE06 and DD-PBE0 (changed_orbitals).", "At the highest top in cell 3, in HSE06, an electron lies in the film, away from the guest.", "At the highest top in cell 3, the program questions the state or energy in PBEsol, HSE06 and DD-PBE0 (changed_orbitals)."]}, "run_times": ["further relaxations at one charge, in r²SCAN at the searches' cutoff, in our DFT code, 3 runs (129 atoms): 7,473 to 11,779 s each on 16 vCPUs (Intel Xeon).", "a stretch of the search for hops, in r²SCAN at the searches' cutoff, in our DFT code, 8 runs (129 atoms): 5 to 10,627 s each on 16 vCPUs (AMD EPYC, AMD EPYC 9755, Intel Xeon).", "a stretch of the search for hops, in r²SCAN at the searches' cutoff, in our DFT code, 4 runs (129 atoms): 364 to 3,424 s each on one H100.", "searches for saddles and their ends with a learned potential, and not DFT, 4 runs (129 atoms): 642 to 791 s each on one shared H100.", "saddles from proposed paths, in r²SCAN at the searches' cutoff, in our DFT code (129 atoms): 1,164 s on one H100.", "bands that could complete a lower chain, in r²SCAN at the searches' cutoff, in our DFT code, 2 runs (129 atoms): 112 to 129 s each on one H100.", "single points in r²SCAN, with the search for lower states, in our DFT code, 7 runs (128 to 129 atoms): 179 to 1,692 s each on 8 vCPUs (AMD EPYC, AMD EPYC 9755, Intel Xeon).", "single points in r²SCAN, then r²SCAN+rVV10, then PBEsol, with the search for lower states, in our DFT code, 6 runs (129 atoms): 210 to 1,213 s each on 8 vCPUs (AMD EPYC 9755, Intel Xeon).", "single points in HSE06, then DD-PBE0, with the search for lower states, in our DFT code, 6 runs (129 atoms): 39 to 67 s each on one H100.", "relaxations of the film with the guest taken out, in r²SCAN at the searches' cutoff, in our DFT code, 3 runs (128 atoms): 159 to 386 s each on 4 vCPUs (AMD EPYC, AMD EPYC 9755).", "saddles from proposed paths, in r²SCAN at the searches' cutoff, in our DFT code (129 atoms): 29,598 s on 16 vCPUs (AMD EPYC)."]}